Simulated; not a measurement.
{"formula": "Bi4NbO8Br", "space_group": "Pbcn", "property": "electric field gradients and quadrupole couplings", "method": {"name": "r²SCAN", "program": "dft", "known_error": "In our tests on 74 crystals, 83 quadrupole couplings of various elements lay typically 10% from the measured ones, and within 25% four times in five, though small ones can be far off."}, "notes": ["The gradients are for atoms at rest. Vzz is the tensor's principal value of largest size. A coupling is the size of eQVzz/h, for the isotope's tabulated quadrupole moment Q (Stone, IAEA, INDC(NDS)-0833, 2021, and for Bi arXiv:2503.19488). A site's number counts its element's sites in the structure's order. The gradients are calculated with harder PAW data than usual, which can change the gradients at elements other than Bi by about a tenth.", "Spin–orbit coupling is left out, which can move the gradients at and beside Bi. In our tests it moved some heavy elements' by next to nothing, and Bi's in Bi₂Se₃ by over half.", "The remaining notes are on the crystal's structure and ground state.", "With spin–orbit coupling a gap in r²SCAN is usually too narrow, so it needn't be nearer the real one than the gap without."], "caution": "Some of these results are doubtful; see the notes after them.", "structure": {"cell": {"a": 5.52, "b": 5.577, "c": 29.411}, "sites": [["Bi", "8d", 0.0095, 0.4906, 0.0725], ["Bi", "8d", 0.0224, 0.0599, 0.8405], ["Nb", "4c", 0, 0.5049, 0.25], ["O", "8d", 0.094, 0.4303, 0.8141], ["O", "8d", 0.2426, 0.2538, 0.6096], ["O", "8d", 0.2481, 0.2035, 0.7357], ["O", "8d", 0.2498, 0.2444, 0.8918], ["Br", "4a", 0, 0, 0]], "relaxed_in": "r²SCAN", "starting_structure": "a calculated one from the Materials Project"}, "values": {"sites": {"Bi1": {"Vzz_1e21_V_per_m2": -24.8, "asymmetry": 0.69, "Vzz_axis": "at 57° to its shortest bond (to O)", "isotope": "209Bi", "quadrupole_coupling_size_MHz": 253, "highest_NQR_line_MHz": 40.5}, "Bi2": {"Vzz_1e21_V_per_m2": -38.3, "asymmetry": 0.38, "Vzz_axis": "at 24° to its shortest bond (to O)", "isotope": "209Bi", "quadrupole_coupling_size_MHz": 391, "highest_NQR_line_MHz": 64.3}, "Nb": {"Vzz_1e21_V_per_m2": 5.45, "asymmetry": 0.24, "isotope": "93Nb", "quadrupole_coupling_size_MHz": 42.2, "highest_NQR_line_MHz": 6.99}, "O1": {"Vzz_1e21_V_per_m2": 3.76, "asymmetry": 0.86, "isotope": "17O", "quadrupole_coupling_size_MHz": 2.33, "highest_NQR_line_MHz": 0.63}, "O2": {"Vzz_1e21_V_per_m2": -5.87, "asymmetry": 0.65, "isotope": "17O", "quadrupole_coupling_size_MHz": 3.63, "highest_NQR_line_MHz": 1.02}, "O3": {"Vzz_1e21_V_per_m2": 1.12, "asymmetry": 0.88, "isotope": "17O", "quadrupole_coupling_size_MHz": 0.692, "highest_NQR_line_MHz": 0.186}, "O4": {"Vzz_1e21_V_per_m2": -5.35, "asymmetry": 0.23, "isotope": "17O", "quadrupole_coupling_size_MHz": 3.31, "highest_NQR_line_MHz": 0.984}, "Br": {"Vzz_1e21_V_per_m2": 3.89, "asymmetry": 0.27, "isotope": "79Br", "quadrupole_coupling_size_MHz": 29.0, "highest_NQR_line_MHz": 14.7}}}, "ground_state": {"method": "r²SCAN", "program": "dft", "energy_above_hull_meV_per_atom": 0, "magnetic_order": "none"}, "notes_on_the_results": {"notes": ["By Löwdin's projections, Bi1's p orbital along the axis of Vzz holds 0.67 electrons, and the two across it 0.54 each on average; Bi2's p orbital along the axis of Vzz holds 0.60 electrons, and the two across it 0.50 each on average. These counts move charge from anions to cations, so they compare only between sites with like neighbours, and to about 0.03 electron. In our tests an imbalance of under 0.2 electron followed the gradient poorly.", "Where the asymmetry is near 1, Vzz's sign and axis say little.", "The remaining notes are on the crystal's structure and ground state.", "The crystal's relaxation began in space group Pna2_1 with 56 atoms in the primitive cell, and ended within 0.03 Å of the higher symmetry of space group Pbcn.", "The ground state's band edges weren't searched for again with spin–orbit coupling, so its gap with that may be too wide.", "Without spin–orbit coupling, a wide gap in r²SCAN of an oxide of Bi is typically within about 10% of the measured edge of absorption."]}, "run_times": {"this_property": ["r²SCAN single point with electric field gradients (56 atoms, 48 k-points, 800 eV cutoff): 3.8 min on 16 vCPUs (Intel Xeon).", "r²SCAN single point (56 atoms, 48 k-points): 37 s on 16 vCPUs (AMD EPYC).", "Together these used 70 vCPU-minutes."]}}